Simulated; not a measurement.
{"formula": "RbNaPuS3", "space_group": "P2_1/m", "property": "Bader charges", "method": {"name": "r²SCAN+rVV10, with Bader's analysis of the density", "program": "our DFT code", "known_error": "In our tests on over 100 crystals, our DFT code's and VASP's mean charges of an element differed by 0.01 e in the median, and by about 0.3 e at most, in perchlorates, where our DFT code's match a calculation with all the electrons."}, "notes": ["Sites are numbered by element in the order of the structure's list, and are given only where an element's atoms differ by 0.05 e or more.", "A Bader charge is not an oxidation state: in a salt it's usually smaller, and in an alloy it also counts how the atoms share the space.", "Our own script averages the atoms' charges, and gives any maximum of the density on a bond between two like atoms of a non-metal or metalloid to those atoms.", "The values leave out spin–orbit coupling.", "The remaining notes are on the crystal's structure and ground state.", "A partly filled 5f shell has several states in r²SCAN, and a calculation can end in one that is up to 0.1 eV per atom above the lowest, with another gap and another ranking of the magnetic orders.", "r²SCAN puts the filled 5f levels of plutonium too high and the empty ones too low, so the real gap may be much wider than r²SCAN's.", "r²SCAN+rVV10 can choose the wrong magnetic order, or give one to a crystal that really has none."], "caution": "The crystal's structure or ground state is in some doubt; see the notes after the results.", "values": {"mean_charges_e": {"Rb": 0.8, "Na": 0.86, "Pu": 1.95, "S": -1.21}, "charges_of_unlike_sites_e": {"S1": -1.2, "S2": -1.25, "S3": -1.17}, "mean_basin_volumes_Å3": {"Rb": 28.0, "Na": 10.3, "Pu": 19.2, "S": 34.9}}, "structure": {"cell": {"a": 8.057, "b": 4.099, "c": 9.822, "beta": 89.83}, "sites": [["Rb", "2e", 0.0643, 0.25, 0.3272], ["Na", "2e", 0.7078, 0.25, 0.0073], ["Pu", "2e", 0.4316, 0.25, 0.6775], ["S", "2e", 0.1731, 0.25, 0.8273], ["S", "2e", 0.4263, 0.25, 0.1841], ["S", "2e", 0.6877, 0.25, 0.4854]], "relaxed_in": "r²SCAN+rVV10", "starting_structure": "a calculated one from the Alexandria database"}, "ground_state": {"method": "r²SCAN+rVV10", "program": "our DFT code", "energy_above_hull_meV_per_atom": 51, "magnetic_order": "ferromagnetic", "kind_of_order_is_decided_in_this_method": false}, "notes_on_the_results": {"notes": ["The remaining notes are on the crystal's structure and ground state.", "The ground state's moments on plutonium are the spins alone, without the orbital moments that spin–orbit coupling brings. The real moments on plutonium, and their order, may be quite different, or they may vanish.", "The magnetic order is undecided, since the lowest states are too close to rank with confidence."]}, "run_times": {"this_property": ["Our DFT code, r²SCAN+rVV10 single point with Bader charges (12 atoms, 192 k-points, spin-polarised): 92 s on 16 vCPUs (Intel Xeon)."]}}